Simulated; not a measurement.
{"formula": "NiCu3Zn2", "space_group": "C2/m", "property": "plasma frequency and Fermi velocity", "method": {"name": "r²SCAN", "program": "The DFT code and BoltzTraP2 26.3.1", "known_error": "In our tests on 28 metals, its plasma frequencies missed the measured ones by 13% in the median and were mostly too high, most of all in the magnets Fe and FeSn, at 1.7 and 2.6 times the measured."}, "notes": ["BoltzTraP2 interpolated the bands from 7922 irreducible k-points. The sums over the Fermi surface are at 300 K, without spin–orbit coupling. The plasma frequency is Drude's, unscreened. All electrons are taken to have one mean free path λ, which isn't calculated. Correlations that make electrons heavier are left out."], "values": {"plasma_frequency_eV": 6.15, "rms_fermi_velocity_1e5_m_per_s": 7.84, "resistivity_times_mean_free_path_1e-16_ohm_m2": 10.8, "lowest_plasma_frequency_eV": 5.06, "highest_plasma_frequency_eV": 7.14, "resistivity_times_mean_free_path_along_best_axis_1e-16_ohm_m2": 8.2, "resistivity_times_mean_free_path_along_worst_axis_1e-16_ohm_m2": 15.5}, "structure": {"cell": {"a": 10.871, "b": 3.607, "c": 8.104, "beta": 116.58}, "sites": [["Ni", "4i", 0.1265, 0, 0.1233], ["Cu", "4i", 0.0439, 0, 0.376], ["Cu", "4i", 0.29, 0, 0.6225], ["Cu", "4i", 0.3752, 0, 0.3802], ["Zn", "4i", 0.2087, 0, 0.8678], ["Zn", "4i", 0.4658, 0, 0.1293]], "relaxed_in": "r²SCAN", "starting_structure": "a calculated one from the Alexandria database"}, "ground_state": {"method": "r²SCAN", "program": "dft", "energy_above_hull_meV_per_atom": 39, "magnetic_order": "none"}, "notes_on_the_results": {"notes": ["The plasma frequency is 7.14 eV along b, 6.08 at 13° from c and 5.06 at 13° from the normal to the bc plane, with a root mean square of 6.15. On their own k-mesh, these sums have 0.28 states per eV and atom at the Fermi level.", "The resistivity times λ is 8.20 × 10⁻¹⁶ Ω m² along b, 11.0 at 11° from c and 15.5 at 11° from the normal to the bc plane, with a harmonic mean of 10.8."]}, "run_times": {"this_property": ["r²SCAN single point with band energies, 22 runs (12 atoms, 300 k-points): from 17 s (bands at 144 k-points) to 2.0 min (bands at 504 k-points) on 16 vCPUs, summing to 13 min.", "BoltzTraP2, band interpolation and Boltzmann transport, 4 runs (12 atoms): from 11 s (7 bands, 144 irreducible k-points) to 79 s (8 bands, 2,886 irreducible k-points) on 4 vCPUs (AMD EPYC), summing to 2.1 min.", "BoltzTraP2, band interpolation and Boltzmann transport (12 atoms, 8 bands, 7,922 irreducible k-points): 2.8 min on 32 vCPUs (AMD EPYC).", "Together these used 5.0 vCPU-hours."]}}